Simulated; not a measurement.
{"formula": "PbGdCuSe3", "space_group": "Cmcm", "property": "effective masses", "method": {"name": "r²SCAN+rVV10 without spin–orbit coupling or phonons, as the bare bands' conductivity masses, averaged over each edge's carriers at 300 K", "program": "The DFT code and BoltzTraP2 26.3.1", "known_error": "We have no test on magnets, whose masses depend strongly on the functional."}, "notes": ["A carrier's mass is the harmonic mean over directions.", "The distance to the next band is the least at one k-point, among the states within 0.1 eV of the edge.", "Spin–orbit coupling on its heavy atoms can change the masses markedly.", "The moments are held in their order, which a real crystal may have lost at 300 K. Another order, even of nearly the same energy, can halve or double a heavy mass.", "Coordinates of k are in the reciprocal axes of the conventional cell.", "The remaining notes are on the crystal's structure and ground state.", "The gap in r²SCAN+rVV10 is typically 20 to 30% too narrow, by our tests.", "With spin–orbit coupling a gap in r²SCAN+rVV10 is usually too narrow, so it needn't be nearer the real one than the gap without.", "r²SCAN+rVV10 can choose the wrong magnetic order, or give one to a crystal that really has none."], "caution": "Some of these results are doubtful; see the notes after them.", "structure": {"cell": {"a": 4.053, "b": 13.448, "c": 10.639}, "sites": [["Pb", "4c", 0, 0.2428, 0.25], ["Gd", "4a", 0, 0, 0], ["Cu", "4c", 0, 0.5308, 0.25], ["Se", "4c", 0, 0.9212, 0.25], ["Se", "8f", 0, 0.3581, 0.5688]], "relaxed_in": "r²SCAN+rVV10", "starting_structure": "a calculated one, made by putting other elements into a structure from the Materials Project or the Crystallography Open Database and relaxing it with the learned potential PET-OMat"}, "values": {"electron_mass_mₑ": 0.77, "electron_masses_by_direction_mₑ": {"along a": 0.54, "along b": 0.54, "along c": 5.5}, "electron_density_of_states_mass_mₑ": 3.9, "effective_density_of_conduction_states_at_300_K_per_cm3": 2e+20, "conduction_bottom_at": "near k = (0.43, 0.72, 0.08)", "distance_to_the_next_conduction_band_of_its_spin_eV": 0.04, "hole_mass_mₑ": 1.4, "hole_masses_by_direction_mₑ": {"along b": 1.0, "along a": 1.2, "along c": 3.6}, "hole_density_of_states_mass_mₑ": 3.0, "effective_density_of_valence_states_at_300_K_per_cm3": 1.3e+20, "valence_top_at": "Γ", "distance_to_the_next_valence_band_of_its_spin_eV": 0.01}, "ground_state": {"method": "r²SCAN+rVV10", "program": "dft", "energy_above_hull_meV_per_atom": 2, "magnetic_order": "antiferromagnetic"}, "notes_on_the_results": {"notes": ["HSE06 puts the conduction bottom at zone-boundary point k = (0.5, 0.5, 0), so the electrons' masses may differ from these."]}, "run_times": {"this_property": ["r²SCAN+rVV10 single point with band energies, 7 runs (12 atoms, 144 k-points, spin-polarised): from 24 s (bands at 2 k-points) to 1.7 min (bands at 320 k-points) on 16 vCPUs, summing to 5.9 min.", "BoltzTraP2, band interpolation and Boltzmann transport (12 atoms, 14 bands, 777 irreducible k-points): 37 s on 4 vCPUs (AMD EPYC).", "Together these used 97 vCPU-minutes."]}}